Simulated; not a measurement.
{"formula": "C10H8N8", "space_group": "P-1", "property": "Bader charges", "method": {"name": "r²SCAN+rVV10, with Bader's analysis of the density", "program": "our DFT code", "known_error": "In our tests on over 100 crystals, our DFT code's and VASP's mean charges of an element differed by 0.01 e in the median, and by about 0.3 e at most, in perchlorates, where our DFT code's match a calculation with all the electrons."}, "notes": ["Sites are numbered by element in the order of the structure's list, and are given only where an element's atoms differ by 0.05 e or more.", "A Bader charge is not an oxidation state: in a salt it's usually smaller, and in an alloy it also counts how the atoms share the space.", "Our own script averages the atoms' charges, and gives any maximum of the density on a bond between two like atoms of a non-metal or metalloid to those atoms.", "The remaining notes are on the crystal's structure and ground state.", "In a crystal of molecules, the gap in r²SCAN+rVV10 was typically 35 to 45% narrower than by G₀W₀ in our tests."], "values": {"mean_charges_e": {"C": 0.65, "H": 0.2, "N": -1.02}, "charges_of_unlike_sites_e": {"C1": 0.58, "C2": 0.55, "C3": 0.58, "C4": 0.98, "C5": 0.53, "C6": 0.6, "C7": 0.99, "C8": 0.55, "C9": 0.57, "C10": 0.6, "H1": 0.09, "H2": 0.47, "H3": 0.47, "H4": 0.12, "H5": 0.13, "H6": 0.12, "H7": 0.1, "H8": 0.1, "N1": -1.27, "N2": -0.96, "N3": -1.26, "N4": -0.69, "N5": -1.28, "N6": -0.69, "N7": -0.69, "N8": -1.29}, "mean_basin_volumes_Å3": {"C": 8.5, "H": 5.1, "N": 14.2}}, "structure": {"cell": {"a": 6.16, "b": 6.502, "c": 12.774, "alpha": 83.64, "beta": 80.08, "gamma": 72.21}, "sites": [["C", "2i", 0.0112, 0.2429, 0.4998], ["C", "2i", 0.0689, 0.2304, 0.9648], ["C", "2i", 0.1246, 0.1926, 0.5897], ["C", "2i", 0.1423, 0.2243, 0.3939], ["C", "2i", 0.2221, 0.7167, 0.3033], ["C", "2i", 0.2378, 0.2361, 0.1085], ["C", "2i", 0.2394, 0.2211, 0.2225], ["C", "2i", 0.2639, 0.2536, 0.8973], ["C", "2i", 0.3343, 0.6747, 0.3924], ["C", "2i", 0.4323, 0.2644, 0.0405], ["H", "2i", 0.078, 0.7822, 0.0677], ["H", "2i", 0.195, 0.7806, 0.7687], ["H", "2i", 0.2687, 0.7144, 0.6416], ["H", "2i", 0.2711, 0.258, 0.8118], ["H", "2i", 0.3109, 0.1283, 0.5811], ["H", "2i", 0.3184, 0.6969, 0.2235], ["H", "2i", 0.423, 0.7189, 0.9268], ["H", "2i", 0.5207, 0.6229, 0.3845], ["N", "2i", 0.008, 0.2152, 0.6876], ["N", "2i", 0.0541, 0.2498, 0.3006], ["N", "2i", 0.0541, 0.2207, 0.0705], ["N", "2i", 0.1758, 0.6886, 0.7135], ["N", "2i", 0.2193, 0.6923, 0.4907], ["N", "2i", 0.3708, 0.18, 0.3725], ["N", "2i", 0.4307, 0.1769, 0.2664], ["N", "2i", 0.4457, 0.2721, 0.9355]], "relaxed_in": "r²SCAN+rVV10", "starting_structure": "a measured one from the Crystallography Open Database"}, "ground_state": {"method": "r²SCAN+rVV10", "program": "our DFT code", "energy_above_hull_meV_per_atom": 288, "magnetic_order": "none"}, "notes_on_the_results": {"notes": ["The remaining notes are on the crystal's structure and ground state.", "Its volume ends 6% smaller than in the measured structure from which it began. The calculation leaves out thermal and zero-point expansion."]}, "run_times": {"this_property": ["Our DFT code, r²SCAN+rVV10 single point with Bader charges (52 atoms, 96 k-points): 35 s on 16 vCPUs (AMD EPYC)."]}}